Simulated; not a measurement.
{"formula": "CaLaCo2", "space_group": "Amm2", "property": "Bader charges", "method": {"name": "r²SCAN, with Bader's analysis of the density", "program": "our DFT code", "known_error": "In our tests on over 100 crystals, our DFT code's and VASP's mean charges of an element differed by 0.01 e in the median, and by about 0.3 e at most, in perchlorates, where our DFT code's match a calculation with all the electrons."}, "notes": ["A Bader charge is not an oxidation state: in a salt it's usually smaller, and in an alloy it also counts how the atoms share the space.", "Our own script averages the atoms' charges, and gives any maximum of the density on a bond between two like atoms of a non-metal or metalloid to those atoms.", "Electrons between the atoms, as in an electride, count as an atom's unless the density has a maximum there.", "The remaining notes are on the crystal's structure and ground state.", "r²SCAN puts the magnetic metals Cr, Fe and Co too low in energy beside many of their compounds, so one that has been made can seem unstable, most of all where that element is among its competing phases.", "r²SCAN can give a metal moments that are too large, or that the real one lacks, and can choose the wrong order."], "caution": "The crystal's structure or ground state is in some doubt; see the notes after the results.", "structure": {"cell": {"a": 4.003, "b": 4.364, "c": 10.744}, "sites": [["Ca", "2a", 0, 0, 0], ["La", "2b", 0.5, 0, 0.2813], ["Co", "2a", 0, 0, 0.6904], ["Co", "2b", 0.5, 0, 0.5954]], "relaxed_in": "r²SCAN", "starting_structure": "a calculated one from the Alexandria database"}, "values": {"mean_charges_e": {"Ca": 1.27, "La": 1.12, "Co": -1.19}, "mean_basin_volumes_Å3": {"Ca": 15.6, "La": 27.0, "Co": 25.6}}, "ground_state": {"method": "r²SCAN", "program": "our DFT code", "energy_above_hull_meV_per_atom": 154, "magnetic_order": "antiferromagnetic"}, "notes_on_the_results": {"notes": ["The remaining notes are on the crystal's structure and ground state.", "In its magnetic order, a distortion shifts atoms by up to 0.03 Å, which is averaged out in the structure that is given."]}, "run_times": {"this_property": ["Our DFT code, r²SCAN single point with Bader charges (8 atoms, 486 k-points, spin-polarised): 83 s on 16 vCPUs (AMD EPYC)."]}}